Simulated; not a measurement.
{"formula": "CsLiBaF4", "space_group": "Cmcm", "property": "band gap", "method": {"name": "HSE06, without phonons or spin–orbit coupling, but for the values that name the coupling", "program": "dft"}, "notes": ["Coordinates of k are in the reciprocal axes of the conventional cell."], "structure": {"cell": {"a": 5.697, "b": 14.564, "c": 5.73}, "sites": [["Cs", "4c", 0, 0.0974, 0.25], ["Li", "4c", 0, 0.7654, 0.25], ["Ba", "4c", 0, 0.3736, 0.25], ["F", "4c", 0, 0.5562, 0.25], ["F", "4c", 0, 0.8945, 0.25], ["F", "8d", 0.25, 0.25, 0]], "relaxed_in": "r²SCAN", "starting_structure": "a calculated one from the Alexandria database"}, "values": {"band_gap_eV": 8.23, "gap_type": "direct", "valence_top_at": "zone-boundary point k = (0, 1, 0)", "conduction_bottom_at": "zone-boundary point k = (0, 1, 0)", "least_direct_gap_eV": 8.23, "band_gap_with_spin_orbit_eV": 8.13}, "ground_state": {"method": "r²SCAN", "program": "dft", "energy_above_hull_meV_per_atom": 59, "band_gap_eV": 6.92, "magnetic_order": "none"}, "notes_on_the_results": {"notes": ["The gap with spin–orbit coupling is HSE06's, less the 0.10 eV that the coupling takes from the gap in r²SCAN on this structure."], "on_the_method": {"known_error": "In our tests on 19 halides to which it gave over 6 eV, HSE06 was 2 eV narrower than the measured gap on average."}}, "run_times": {"this_property": ["HSE06 single point with band energies (14 atoms, 36 k-points, bands at 3 k-points): 17 s on 16 vCPUs (Intel Xeon).", "r²SCAN+SOC single point with band energies (14 atoms, 36 k-points, with a search for the band edges over many further k-points): 19 s on 16 vCPUs (Intel Xeon).", "Together these used 9.6 vCPU-minutes.", "Of these, the runs added for a study of the band edges with spin–orbit coupling (methods run: r²SCAN+SOC) used 5.1 vCPU-minutes.", "A calculation may also rest on runs that weren't added for it."]}}